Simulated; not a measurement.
{"formula": "Mg3TiCo2", "space_group": "Fd-3m", "property": "magnetocrystalline anisotropy and orbital moments", "method": {"name": "r²SCAN with spin–orbit coupling, by second variation with a local stand-in for r²SCAN's exchange–correlation kernel in the spins' response", "program": "dft", "known_error": "We haven't tested its orbital moments against measurements."}, "notes": ["Orbital moments are means over a site's atoms, within atomic spheres, in second variation, and positive where parallel to the atom's spin.", "The finest k-mesh has 125 points, with 210 empty bands and a smearing of 0.1 eV.", "The remaining notes are on the crystal's structure and ground state.", "r²SCAN puts the magnetic metals Cr, Fe and Co too low in energy beside many of their compounds, so one that has been made can seem unstable, most of all where that element is among its competing phases.", "r²SCAN can give a metal moments that are too large, or that the real one lacks, and can choose the wrong order."], "structure": {"origin_choice": 2, "cell": {"a": 11.577}, "sites": [["Mg", "48f", 0.4301, 0.125, 0.125], ["Ti", "16c", 0, 0, 0], ["Co", "32e", 0.2061, 0.2061, 0.2061]], "relaxed_in": "r²SCAN", "starting_structure": "a guess, made by putting other elements into another crystal's structure, and relaxing or resizing it with learned potentials"}, "values": {"anisotropy_constant_MJ_per_m3": null, "orbital_moments_μB": {"spins along a": {"Co": 0.056}}}, "ground_state": {"method": "r²SCAN", "program": "dft", "energy_above_hull_meV_per_atom": 93, "magnetic_order": "antiferromagnetic"}, "notes_on_the_results": {"notes": ["In the calculated order, spins are parallel out to 2.65 Å, and opposed in all of the Co–Co pairs at 4.22 Å and in all at 4.98 Å. The real crystal's pattern can be another.", "Spin–orbit coupling is added to the collinear state by second variation. In r²SCAN the spin moments within atomic spheres are Mg ±0.03, Co ±1.18 μB.", "The crystal and its order are cubic, so to second order in the coupling no direction is favoured. The fourth-order constant that is left isn't calculated. In a metal it is usually some hundredths of a MJ/m³, but can be much more where an atom has a large orbital moment."]}, "run_times": {"this_property": ["r²SCAN single point with force-theorem magnetic anisotropy (24 atoms, 5×5×5 k-mesh, spin-polarised): 2.7 min on 16 vCPUs (Intel Xeon)."]}}